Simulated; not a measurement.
{"formula": "BiCuNiSe3", "space_group": "P2_12_12_1", "property": "effective masses", "method": {"name": "r²SCAN without spin–orbit coupling or phonons, as the bare bands' conductivity masses, averaged over each edge's carriers at 300 K", "program": "The DFT code and BoltzTraP2 26.3.1", "known_error": "We have no test on the edges of a gap that may lie between d levels, whose masses depend strongly on the functional."}, "notes": ["A carrier's mass is the harmonic mean over directions.", "The distance to the next band is the least at one k-point, among the states within 0.1 eV of the edge.", "Spin–orbit coupling on its heavy atoms can change the masses markedly.", "Coordinates of k are in the reciprocal axes of the conventional cell.", "The remaining notes are on the crystal's structure and ground state.", "r²SCAN puts Cu's and Ag's filled d levels too high, so such a compound's gap is typically 0.6 to 1.1 eV too narrow, and can close."], "caution": "Some of these results are doubtful; see the notes after them.", "values": {"electron_mass_mₑ": 0.46, "electron_masses_by_direction_mₑ": {"along b": 0.39, "along a": 0.41, "along c": 0.65}, "electron_density_of_states_mass_mₑ": 0.69, "effective_density_of_conduction_states_at_300_K_per_cm3": 1.4e+19, "conduction_bottom_at": "near k = (0.38, 0, 0)", "distance_to_the_next_conduction_band_eV": 0.27, "hole_mass_mₑ": 1.1, "hole_masses_by_direction_mₑ": {"along b": 0.68, "along c": 1.3, "along a": 1.9}, "hole_density_of_states_mass_mₑ": 2.3, "effective_density_of_valence_states_at_300_K_per_cm3": 8.8e+19, "valence_top_at": "Γ", "distance_to_the_next_valence_band_eV": 0.0}, "structure": {"cell": {"a": 5.065, "b": 7.912, "c": 13.041}, "sites": [["Bi", "4a", 0.0928, 0.1238, 0.1385], ["Cu", "4a", 0.0245, 0.1163, 0.4399], ["Ni", "4a", 0.0076, 0.6339, 0.7487], ["Se", "4a", 0.2237, 0.1314, 0.9081], ["Se", "4a", 0.2193, 0.3813, 0.7018], ["Se", "4a", 0.2282, 0.6336, 0.9063]], "relaxed_in": "r²SCAN", "starting_structure": "a calculated one from the Open Quantum Materials Database"}, "ground_state": {"method": "r²SCAN", "program": "dft", "energy_above_hull_meV_per_atom": 27, "magnetic_order": "none"}, "notes_on_the_results": {"notes": ["HSE06 puts the valence top at zone-boundary point k = (0.5, 0.5, 0), so the holes' masses may differ from these.", "With spin–orbit coupling the valence top is at a point near k = (0.25, 0, 0), so the holes' masses may differ from these.", "The gap of these bands, 0.32 eV, is well under HSE06's with spin–orbit coupling, 0.93, but HSE06 can overstate the gaps of such compounds, so either may be the nearer.", "The remaining notes are on the crystal's structure and ground state.", "The ground state's band edges weren't searched for again with spin–orbit coupling, so its gap with that may be too wide."]}, "run_times": {"this_property": ["r²SCAN single point with band energies, 6 runs (24 atoms, 48 k-points): from 54 s (bands at 30 k-points) to 8.1 min (bands at 320 k-points) on 16 vCPUs (Intel Xeon), summing to 27 min.", "r²SCAN single point with band energies (24 atoms, 48 k-points, bands at 1 k-point): 83 s on 4 vCPUs (Intel Xeon).", "BoltzTraP2, band interpolation and Boltzmann transport (24 atoms, 10 bands, 648 irreducible k-points): 14 s on 4 vCPUs (AMD EPYC).", "Together these used 7.3 vCPU-hours."]}}